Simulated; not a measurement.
{"formula": "CaMg6NiO8", "space_group": "P4/mmm", "property": "Bader charges", "method": {"name": "r²SCAN+U (U = 2.4 eV on Ni), with Bader's analysis of the density", "program": "our DFT code", "known_error": "In our tests on over 100 crystals, our DFT code's and VASP's mean charges of an element differed by 0.01 e in the median, and by about 0.3 e at most, in perchlorates, where our DFT code's match a calculation with all the electrons."}, "notes": ["Sites are numbered by element in the order of the structure's list, and are given only where an element's atoms differ by 0.05 e or more.", "A Bader charge is not an oxidation state: in a salt it's usually smaller, and in an alloy it also counts how the atoms share the space.", "Our own script averages the atoms' charges, and gives any maximum of the density on a bond between two like atoms of a non-metal or metalloid to those atoms.", "The remaining notes are on the crystal's structure and ground state.", "In our tests on oxides of divalent Mn or Ni, the gap in r²SCAN with a U was mostly too narrow, by up to 1.8 eV.", "r²SCAN+U can choose the wrong magnetic order, or give one to a crystal that really has none."], "values": {"mean_charges_e": {"Ca": 1.47, "Mg": 1.75, "Ni": 1.24, "O": -1.65}, "charges_of_unlike_sites_e": {"O1": -1.6, "O2": -1.64, "O3": -1.61, "O4": -1.75}, "mean_basin_volumes_Å3": {"Ca": 9.6, "Mg": 4.7, "Ni": 8.8, "O": 14.1}}, "structure": {"cell": {"a": 4.32, "c": 8.532}, "sites": [["Ca", "1a", 0, 0, 0], ["Mg", "1c", 0.5, 0.5, 0], ["Mg", "1d", 0.5, 0.5, 0.5], ["Mg", "4i", 0, 0.5, 0.2575], ["Ni", "1b", 0, 0, 0.5], ["O", "2e", 0, 0.5, 0.5], ["O", "2f", 0, 0.5, 0], ["O", "2g", 0, 0, 0.2642], ["O", "2h", 0.5, 0.5, 0.2513]], "relaxed_in": "r²SCAN+U (U = 2.4 eV on Ni)", "starting_structure": "a calculated one from the Materials Project"}, "ground_state": {"method": "r²SCAN+U", "program": "our DFT code", "energy_above_hull_meV_per_atom": 79, "magnetic_order": "antiferromagnetic"}, "run_times": {"this_property": ["Our DFT code, r²SCAN+U single point with Bader charges (32 atoms, 147 k-points, spin-polarised): 28 s on 16 vCPUs (AMD EPYC)."]}}